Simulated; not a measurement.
{"formula": "InMoO4F", "space_group": "C2/m", "property": "dielectric response", "method": {"name": "r²SCAN perturbation theory, at 0 K", "program": "dft", "known_error": "In our tests against measurements, in r²SCAN, electronic permittivities under 5, in transition metals' compounds, were typically 10% off (4 crystals), and static ones under 20 were 4% off (85, mostly measured at room temperature)."}, "notes": ["The indices and the reflectance, at normal incidence, hold well below the gap and above the vibrations, and the polarisability is by Clausius and Mossotti's relation. A single permittivity is a mean over directions, and the single index and the reflectance follow from the mean electronic permittivity. The principal indices are listed lowest first, and the birefringence is their spread.", "Tensors have x along a and y in the plane of a and b, and a Born tensor is that of the atom at its site's listed position, with a row for each direction of the field. An element's sites are numbered in the structure's order.", "The listed frequencies are harmonic, at Γ and transverse, with each degenerate set given once. Stability away from Γ wasn't calculated.", "The remaining notes are on the crystal's structure and ground state.", "In a wide-gap oxide of Ti, V, Nb, Ta, Mo or W, the gap in r²SCAN is typically 0 to 15% below the measured edge of absorption, by our tests."], "caution": "Some of these results are doubtful; see the notes after them.", "values": {"static_permittivity": 5.99, "electronic_permittivity": 2.91, "ionic_permittivity": 3.08, "refractive_index": 1.71, "principal_refractive_indices": [1.677, 1.69, 1.754], "birefringence": 0.078, "reflectance_below_the_gap": 0.068, "electronic_polarisability_Å3_per_formula_unit": 11.1, "static_permittivity_tensor": [[5.25, 0, 0.39], [0, 7.13, 0], [0.39, 0, 5.59]], "electronic_permittivity_tensor": [[2.84, 0, 0.02], [0, 3.08, 0], [0.02, 0, 2.83]], "born_charges_e": [{"site": "In", "mean": 4.01, "tensor": [[3.61, 0, 0.51], [0, 4.45, 0], [0.21, 0, 3.97]]}, {"site": "Mo", "mean": 3.91, "tensor": [[3.94, 0, -0.3], [0, 4.08, 0], [0.03, 0, 3.71]]}, {"site": "O1", "mean": -1.52, "tensor": [[-0.67, 0, -0.19], [0, -0.78, 0], [-0.14, 0, -3.12]]}, {"site": "O2", "mean": -1.73, "tensor": [[-3.79, 0, -0.52], [0, -0.68, 0], [-0.27, 0, -0.73]]}, {"site": "O3", "mean": -1.71, "tensor": [[-0.99, 1.14, 0.34], [0.83, -3.07, -0.8], [0.27, -0.72, -1.07]]}, {"site": "F", "mean": -1.24, "tensor": [[-1.11, 0, -0.18], [0, -0.92, 0], [-0.37, 0, -1.7]]}], "infrared_active_frequencies_cm-1": [68, 122, 163, 171, 184, 190, 284, 286, 314, 323, 345, 351, 380, 419, 841, 876, 921, 985], "permittivity_that_each_adds": [0.0, 0.16, 0.65, 0.5, 0.16, 0.16, 0.07, 0.09, 0.13, 0.05, 0.06, 0.07, 0.06, 0.26, 0.25, 0.26, 0.13, 0.01], "other_optical_frequencies_cm-1": [11, 49, 58, 95, 96, 140, 153, 182, 227, 299, 310, 313, 335, 342, 357, 378, 436, 839, 853, 871, 993], "highest_polar_longitudinal_frequency_cm-1": 1008}, "structure": {"cell": {"a": 9.12, "b": 7.111, "c": 8.346, "beta": 118.08}, "sites": [["In", "4i", 0.1782, 0, 0.1925], ["Mo", "4i", 0.3617, 0, 0.7035], ["O", "4i", 0.2234, 0, 0.468], ["O", "4i", 0.4331, 0, 0.2636], ["O", "8j", 0.1721, 0.2986, 0.1957], ["F", "4i", 0.0833, 0, 0.9089]], "relaxed_in": "r²SCAN", "starting_structure": "a calculated one from the Alexandria database"}, "ground_state": {"method": "r²SCAN", "program": "dft", "energy_above_hull_meV_per_atom": 11, "magnetic_order": "none"}, "notes_on_the_results": {"notes": ["Of the 3.08 that the ions add to the mean permittivity, 0.65 comes from the vibration at 163 cm⁻¹ (kinetic energy 55% O and 29% In), 0.50 from that at 171 cm⁻¹ (42% In, 37% O and 18% Mo) and 0.26 from that at 419 cm⁻¹ (72% F and 15% O). The lowest vibration that adds 0.1 or more is at 122 cm⁻¹ (74% O and 15% In), and adds 0.16. The polar vibrations' mean frequency, weighted by what each adds and taken over inverse squares, is 211 cm⁻¹.", "The lowest optical vibration's kinetic energy is 60% O, 25% In and 14% Mo, and the highest one's 100% O.", "The lowest frequency is too near zero to tell whether the crystal would distort, since for such a vibration a real one under 20 cm⁻¹ can't be told from an imaginary one.", "The structure's symmetry forbids piezoelectricity."]}, "run_times": {"this_property": ["r²SCAN DFPT Γ-point phonons, permittivity and Born charges with their ground state (14 atoms, 45 k-points, further k-points of its own for the field's response): 29 s on 16 vCPUs (Intel Xeon)."]}}